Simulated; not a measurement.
{"formula": "Rb5Tl3O", "space_group": "Cmcm", "property": "relaxed structure and formation energy", "method": {"name": "r²SCAN", "program": "our DFT code", "known_error": "On alloys and other crystals with few anions or none in our tests, it missed measured formation enthalpies by 0.05 eV per atom and volumes by 1.5% on average. Its competing phases and elements may have used any of our builds. Put on one zero, their energies agreed within 0.13 meV per atom in nine of ten, but about one magnetic run in fifty ended in another state."}, "notes": ["The values with spin–orbit coupling rest on a further run, with no atom moved. All the others leave it out. In our tests on six compounds, our DFT code and VASP differed by 0.01 eV per atom on average in the coupling's effect on the formation energy.", "The hull is built from a list of measured and predicted phases of these elements, in the same method. Most of those were relaxed by a learned potential and then loosely by DFT, which in a few left the potential's cell as it was.", "Without spin–orbit coupling, which lowers free atoms of Tl, Pb, Bi and Po, the cohesive energy is too high.", "A label such as Rb1 counts that element's sites, in the structure's order.", "The formation energy is relative to bcc Rb, hcp Tl and O₂ molecules.", "Our list of phases has no other structure of this formula, so none was compared."], "caution": "Some of these results are doubtful; see the notes after them.", "structure": {"cell": {"a": 8.717, "b": 34.181, "c": 9.144}, "sites": [["Rb", "8f", 0, 0.0514, 0.0351], ["Rb", "8f", 0, 0.1797, 0.0371], ["Rb", "8g", 0.1994, 0.4932, 0.25], ["Rb", "8g", 0.223, 0.7658, 0.25], ["Rb", "8g", 0.2401, 0.3717, 0.25], ["Tl", "8f", 0, 0.3177, 0.564], ["Tl", "8f", 0, 0.4215, 0.5468], ["Tl", "8g", 0.204, 0.626, 0.25], ["O", "4c", 0, 0.8241, 0.25], ["O", "4c", 0, 0.9902, 0.25]], "relaxed_in": "r²SCAN", "before_relaxation": {"source": "a measured one from the Crystallography Open Database", "space_group": "Cmcm", "cell": {"a": 8.718, "b": 33.293, "c": 9.124}, "sites": [["Rb", "8f", 0, 0.0534, 0.0366], ["Rb", "8f", 0, 0.1812, 0.0368], ["Rb", "8g", 0.2, 0.4928, 0.25], ["Rb", "8g", 0.227, 0.7672, 0.25], ["Rb", "8g", 0.2471, 0.3757, 0.25], ["Tl", "8f", 0, 0.3172, 0.5629], ["Tl", "8f", 0, 0.4209, 0.5497], ["Tl", "8g", 0.205, 0.6271, 0.25], ["O", "4c", 0, 0.8276, 0.25], ["O", "4c", 0, 0.9838, 0.25]]}}, "values": {"formation_energy_eV_per_atom": -0.486, "energy_above_hull_meV_per_atom": 0, "cohesive_energy_eV_per_atom": 1.91, "band_gap_eV": 0.25, "gap_is_direct": false, "least_direct_gap_eV": 0.36, "density_g_per_cm3": 5.15, "volume_Å3_per_atom": 37.84, "magnetic_order": "none", "formation_energy_with_spin_orbit_eV_per_atom": -0.512, "band_gap_with_spin_orbit_eV": 0.28, "least_direct_gap_with_spin_orbit_eV": 0.41, "dimensions_of_bonding": 3, "is_polar": false, "nearest_neighbours_Å": {"Rb–O": 2.62, "Tl–Tl": 3.04}, "neighbours": {"Rb1": "2 O at 2.87 and 2.97 Å (105° apart)", "Rb2": "1 O at 2.63 Å and 2 Tl at 3.72 Å", "Rb3 and Rb4": "1 O at 2.62 to 2.78 Å, 3 Rb at 3.48 to 3.83 Å and 2 Tl at 3.85 to 3.87 Å", "Rb5": "1 O at 2.79 Å, 3 Rb (1 at 3.63 and 2 at 3.89 Å) and 4 Tl (2 at 3.83 and 2 at 4.00 Å)", "Tl1": "4 Tl (2 at 3.13, 1 at 3.40 and 1 at 3.55 Å) and 4 Rb (2 at 3.85 and 2 at 4.00 Å)", "Tl2": "4 Tl (2 at 3.04, 1 at 3.55 and 1 at 3.72 Å, the nearest two 72° apart) and 4 Rb (2 at 3.83 and 2 at 3.87 Å)", "Tl3": "4 Tl (2 at 3.04 and 2 at 3.13 Å) and 2 Rb at 3.72 Å [1 more Tl at 3.56 Å]", "O1": "6 Rb (2 at 2.63, 2 at 2.78 and 2 at 2.79 Å) [ORb₆ octahedron, angles 81 to 109°]", "O2": "6 Rb (2 at 2.62, 2 at 2.87 and 2 at 2.97 Å) [ORb₆ octahedron, uneven bonds, angles 75 to 123°]"}, "lowest_mixture_of_other_formulas": [{"formula": "Rb8Tl8O", "space_group": "R-3", "share_of_atoms": 0.42, "formation_energy_eV_per_atom": -0.346, "structure_is_by_analogy": true}, {"formula": "Rb3O", "space_group": "P6_3/mcm", "share_of_atoms": 0.346, "formation_energy_eV_per_atom": -0.814, "structure_is_by_analogy": true}, {"formula": "Rb8Tl11", "space_group": "R-3c", "share_of_atoms": 0.235, "formation_energy_eV_per_atom": -0.195, "structure_is_from": "the Materials Project"}], "energy_above_that_mixture_meV_per_atom": -14}, "measured": ["Measured at 298 K: a = 8.718 Å, b = 33.293 Å and c = 9.124 Å (Karpov and Jansen, Chemical Communications, 2006; COD 7100942). The relaxed volume is 2.9% larger. In the measured cell, the relaxed fractional coordinates put every atom within 0.22 Å of its measured place.", "Measured: volume 36.78 Å³/atom (273 K, diffraction)."], "notes_on_the_results": {"notes": ["DFT reaches this structure both by itself and after a learned potential has taken the relaxation's first steps. No distortion of lower symmetry was looked for, except any that an order of spins or orbitals brings, so the crystal may be unstable against one.", "With a gap as narrow as this crystal's, r²SCAN can put the wrong valley lowest, as it does in Ge.", "The relaxed crystal is itself among the listed phases, one from the Materials Project, and the Materials Project or the COD lists a sample in its space group.", "No moments survive from a start with parallel spins.", "The band gap is indirect, from the zone-boundary point k = (0, 0, 0.5) to a point near k = (0.4, 1, 0). The least direct gap lies at a point near k = (0.4, 1, 0). Here k is in the reciprocal axes of the conventional cell.", "Spin–orbit coupling changes the gap by at most a third, and on average narrows the direct gaps by under a third of the least one, so the bands are taken not to be inverted by it. Its band edges weren't searched for again with spin–orbit coupling, so its gap with that may be too wide.", "In r²SCAN, a gap as narrow as this crystal's is often half the real one, or less."]}, "run_times": {"relaxation_and_ground_state": ["The learned potential PET-MAD, first guess at the structure, which DFT may not use (36 atoms): 19 s on 4 vCPUs (AMD EPYC).", "Our DFT code, r²SCAN single point, 5 runs (36 atoms, 15 k-points): from 12 s to 24 s (spin-polarised) on 16 vCPUs (AMD EPYC), summing to 89 s.", "Our DFT code, r²SCAN relaxation, 3 runs (36 atoms): from 24 s (15 k-points, 6 steps) to 52 s (20 k-points, 7 steps) on 16 vCPUs (AMD EPYC), summing to 1.7 min.", "Our DFT code, r²SCAN single point with band energies, 4 runs (36 atoms, 20 k-points): from 18 s (bands at 4 k-points) to 48 s (bands at 27 k-points) on 16 vCPUs (AMD EPYC), summing to 2.2 min.", "Our DFT code, r²SCAN+SOC single point with band energies (36 atoms, 15 k-points, bands at 12 k-points): 80 s on 16 vCPUs (AMD EPYC).", "Together these used 1.8 vCPU-hours."]}}